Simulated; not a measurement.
{"formula": "Cs2NaCoH6", "space_group": "P-3m1", "property": "band gap under pressure", "method": {"name": "r²SCAN, from cells of slightly less and more volume with the shape and atoms relaxed, at 0 K", "program": "dft", "known_error": "In our tests of r²SCAN on nine mostly stiff crystals without moments, the gap's dE/d ln V was on average 1.0 eV from the measured one and its dE/dP 7 meV per GPa, though a soft crystal's error per GPa can be many times that."}, "notes": ["The remaining notes are on the crystal's structure and ground state.", "The gap in r²SCAN is typically 20 to 30% too narrow, by our tests."], "caution": "Some of these results are doubtful; see the notes after them.", "values": {"gap_slope_with_pressure_meV_per_GPa": 73.1, "gap_slope_with_log_volume_eV": -0.95, "least_direct_gap_slope_with_log_volume_eV": -0.92, "hydrostatic_bulk_modulus_GPa": 13.0}, "structure": {"cell": {"a": 6.202, "c": 5.398}, "sites": [["Cs", "2d", "1/3", "2/3", 0.2899], ["Na", "1a", 0, 0, 0], ["Co", "1b", 0, 0, 0.5], ["H", "6i", 0.121, 0.879, 0.6622]], "relaxed_in": "r²SCAN", "starting_structure": "a calculated one from the Alexandria database"}, "ground_state": {"method": "r²SCAN", "program": "dft", "energy_above_hull_meV_per_atom": 0, "band_gap_eV": 2.36, "magnetic_order": "none"}, "notes_on_the_results": {"notes": ["With 2% less and more volume (steps of 0.02 in ln V), and the shape and atoms relaxed, the pressure changes by +0.27 and −0.25 GPa, which is a bulk modulus of 13.0 GPa. Each 1% of volume changes a by 0.35% and c by 0.30%.", "The r²SCAN gap changes by +19 meV when squeezed and by −19 meV when stretched, so dE/d ln V is −0.95 eV and dE/dP is 73.1 meV per GPa.", "The least direct gap changes by +18 meV when squeezed and by −19 meV when stretched, so its dE/d ln V is −0.92 eV and its dE/dP is 70.8 meV per GPa.", "A slope of under 1 eV in the volume is within the method's error, so even its sign is unsure."]}, "run_times": {"this_property": ["r²SCAN relaxation in a fixed cell, 5 runs (10 atoms, 243 k-points): from 6 s (1 step) to 12 s (3 steps) on 16 vCPUs (Intel Xeon), summing to 44 s.", "r²SCAN single point with band energies, 3 runs (10 atoms, 80 k-points, bands at 51 k-points): 9 to 12 s each on 4 vCPUs (Intel Xeon), summing to 31 s.", "Together these used 14 vCPU-minutes."]}}